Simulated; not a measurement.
{"series": "Loss of Br from ZrBrₙCp₄₋ₙ as a radical, in the gas", "what_changes": "the number of Br ligands, n", "about": "These values are gathered from the members' own records, and the series may have further members that aren't given here. A pair of members is compared in the methods that have both. The methods disagree on it if two put it in opposite orders, each by more than any stated margin, and it's otherwise too close to tell if one is within that margin. Signs are counted likewise. A percentage is null where the mean size is within the margin. Agreement between methods doesn't show that they're right.", "quantities": [{"quantity": "the reaction's enthalpy at 298 K, in kJ/mol", "methods_and_checks": ["Single points, in Gaussian bases, on PBE0-D3(BJ) structures, with shared vibrational and spin–orbit terms. CCSD(T) is in a triple-zeta basis, with MP2's correction to quadruple zeta. A member may never have been made. The check that follows covers only the members that are marked as within it. On 30 measured transition metals' bond enthalpies (nearly all to F, Cl or methyl, and none of them to Zr or Hf), ωB97M-V is off by a mean of 18 kJ/mol (4.8%), and passes the marks that were set beforehand."], "members": [{"member": "ZrCp2Br2", "ωB97M-V": 349.2, "PBE0-D3(BJ)": 355.6, "r²SCAN-D4": 359.2, "ωB97M(2)": 364.6, "CCSD(T)": 363.4}, {"member": "ZrCpBr3", "ωB97M-V": 377.6, "PBE0-D3(BJ)": 387.7, "r²SCAN-D4": 393.5, "ωB97M(2)": 392.7, "CCSD(T)": 391.8}, {"member": "ZrBr4", "ωB97M-V": 391.9, "PBE0-D3(BJ)": 405.1, "r²SCAN-D4": 413.0, "ωB97M(2)": 406.5, "CCSD(T)": 406.3}], "agreement": {"margin": 4.0, "all methods": {"on_each_member's_sign": {"agree": 3, "disagree": 0}, "on_each_pair's_order": {"agree": 3, "disagree": 0}}, "PBE0-D3(BJ) against ωB97M-V": {"on_each_member's_sign": {"agree": 3, "disagree": 0}, "on_each_pair's_order": {"agree": 3, "disagree": 0}, "mean_difference": 9.9, "mean_absolute_difference_as_percent_of_the_mean_size": 2.7, "mean_absolute_difference_in_changes_between_members_as_percent_of_their_mean_size": 15.9}, "r²SCAN-D4 against ωB97M-V": {"on_each_member's_sign": {"agree": 3, "disagree": 0}, "on_each_pair's_order": {"agree": 3, "disagree": 0}, "mean_difference": 15.7, "mean_absolute_difference_as_percent_of_the_mean_size": 4.2, "mean_absolute_difference_in_changes_between_members_as_percent_of_their_mean_size": 26.0}, "ωB97M(2) against ωB97M-V": {"on_each_member's_sign": {"agree": 3, "disagree": 0}, "on_each_pair's_order": {"agree": 3, "disagree": 0}, "mean_difference": 15.0, "mean_absolute_difference_as_percent_of_the_mean_size": 4.0, "mean_absolute_difference_in_changes_between_members_as_percent_of_their_mean_size": 1.9}, "CCSD(T) against ωB97M-V": {"on_each_member's_sign": {"agree": 3, "disagree": 0}, "on_each_pair's_order": {"agree": 3, "disagree": 0}, "mean_difference": 14.3, "mean_absolute_difference_as_percent_of_the_mean_size": 3.8, "mean_absolute_difference_in_changes_between_members_as_percent_of_their_mean_size": 0.5}}}, {"quantity": "the length of the bond that breaks, in Å", "methods_and_checks": ["Relaxed in PBE0-D3(BJ), in the DFT code. On 33 measured gas-phase bond lengths, PBE0-D3(BJ) is off by a mean of 0.009 Å (0.5%), and passes the marks that were set beforehand."], "members": [{"member": "ZrCp2Br2", "PBE0-D3(BJ)": 2.581}, {"member": "ZrCpBr3", "PBE0-D3(BJ)": 2.506}, {"member": "ZrBr4", "PBE0-D3(BJ)": 2.463}]}]}